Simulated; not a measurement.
{"formula": "LaCu2Ga", "space_group": "R-3m", "property": "Bader charges", "method": {"name": "r²SCAN, with Bader's analysis of the density", "program": "our DFT code", "known_error": "In our tests on over 100 crystals, our DFT code's and VASP's mean charges of an element differed by 0.01 e in the median, and by about 0.3 e at most, in perchlorates, where our DFT code's match a calculation with all the electrons."}, "notes": ["A Bader charge is not an oxidation state: in a salt it's usually smaller, and in an alloy it also counts how the atoms share the space.", "Our own script averages the atoms' charges, and gives any maximum of the density on a bond between two like atoms of a non-metal or metalloid to those atoms.", "Electrons between the atoms, as in an electride, count as an atom's unless the density has a maximum there."], "values": {"mean_charges_e": {"La": 1.41, "Cu": -0.53, "Ga": -0.34}, "mean_basin_volumes_Å3": {"La": 24.3, "Cu": 17.0, "Ga": 19.6}}, "structure": {"cell": {"a": 4.231, "c": 15.083}, "sites": [["La", "3a", 0, 0, 0], ["Cu", "6c", 0, 0, 0.1975], ["Ga", "3b", 0, 0, 0.5]], "relaxed_in": "r²SCAN", "starting_structure": "a calculated one from the Alexandria database"}, "ground_state": {"method": "r²SCAN", "program": "our DFT code", "energy_above_hull_meV_per_atom": 46, "magnetic_order": "none"}, "run_times": {"this_property": ["Our DFT code, r²SCAN single point with Bader charges (4 atoms, 3,125 k-points): 24 s on 4 vCPUs (AMD EPYC)."]}}